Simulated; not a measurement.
{"formula": "Na2CeCdO4", "space_group": "P2/m", "property": "lattice thermal conductivity", "of": {"temperature_K": 300}, "method": {"name": "the phonons' Boltzmann equation with three-phonon, four-phonon and isotope scattering, and wave-like tunnelling between branches, on forces from r²SCAN", "program": "The DFT code, phono3py 4.13 and FourPhonon 1.3, with our own scripts for the force constants", "known_error": "In our test of r²SCAN near 300 K on 7 crystals with such strongly damped phonons, it was typically a factor of 1.4 from the measured value, and mostly too low."}, "notes": ["The crystal is taken as perfectly ordered, and any mixing of its elements on one kind of site, as in a solid solution, would usually lower the conductivity, and greatly if their masses differ widely.", "The conductivity is a mean over directions, for the perfect lattice as it is at 0 K, whether or not that survives to this temperature.", "The force constants were fitted to the forces in 178 randomly displaced supercells, with Born charges found by perturbation theory with r²SCAN.", "The strongest bonds set the cubic forces' share, which says little of a loosely held atom.", "The carriers' medians are weighted by the heat that each mode carries, and that of the free path needn't be the product of the other two. These medians follow whichever modes still carry the heat, so more scattering can raise them.", "Branches are counted from the lowest at each wavevector.", "The phonons' mesh has 1,377 wavevectors, and a listed mode's share of the heat is that of all its equivalent wavevectors together. The modes nearest Γ also stand for the longer waves that the mesh misses, so their shares, and those of the lowest frequencies, depend on the mesh.", "Tunnelling between branches is in the conductivity, and is left out of the shares of the heat and of the medians.", "Wavevectors q are in the reciprocal axes of the conventional cell.", "The remaining notes are on the crystal's structure and ground state.", "The gap of an oxide of Zn, Cd, In or tetravalent Sn in r²SCAN is often half the real one."], "caution": "Some of these results are doubtful; see the notes after them.", "structure": {"cell": {"a": 5.736, "b": 3.483, "c": 5.85, "beta": 109.12}, "sites": [["Na", "1a", 0, 0, 0], ["Na", "1e", 0.5, 0.5, 0], ["Ce", "1f", 0, 0.5, 0.5], ["Cd", "1g", 0.5, 0, 0.5], ["O", "2m", 0.2229, 0, 0.7239], ["O", "2n", 0.2487, 0.5, 0.2797]], "relaxed_in": "r²SCAN", "starting_structure": "a calculated one from the Alexandria database"}, "values": {"conductivity_W_per_m_K": 3.3, "conductivity_by_axis_W_per_m_K": {"a": 3.2, "b": 4.4, "c": 2.5}, "principal_conductivities_W_per_m_K": [2.2, 3.2, 4.4], "isotopically_pure_conductivity_W_per_m_K": 3.3, "conductivity_in_100_nm_grains_W_per_m_K": 2.5, "conductivity_by_axis_within_one_100_nm_grain_W_per_m_K": {"a": 2.5, "b": 3.5, "c": 1.8}, "frequency_below_which_heat_is_carried_in_100_nm_grains_cm-1": {"50%": 76, "90%": 264}, "percent_of_heat_by_the_lowest_three_branches_in_100_nm_grains": 61, "lattice_thermal_diffusivity_mm2_per_s": 1.3, "isochoric_heat_capacity_MJ_per_m3_K": 2.62, "heat_carriers": {"median_free_path_nm": 15, "median_speed_km_per_s": 2.8, "median_lifetime_ps": 4.8, "percent_of_heat_capacity_that_carries_half_the_heat": 0.92}, "frequency_below_which_heat_is_carried_cm-1": {"50%": 61, "90%": 193}, "percent_of_heat_by_frequency_cm-1": {"0 to 50": 42, "50 to 100": 30, "100 to 150": 14, "150 to 200": 5, "200 to 250": 2, "250 to 300": 2, "300 to 350": 1, "over 350": 5}, "percent_of_heat_by_branch": {"1": 14, "2": 33, "3": 23, "4": 6, "5": 3, "6": 4, "7 to 24": 16}, "modes_that_carry_the_most_heat": [{"branch": 2, "at": "q = (0, 1/17, 1/9)", "equivalent_wavevectors": 4, "frequency_cm-1": 28, "speed_km_per_s": 3.1, "lifetime_ps": 59, "percent_of_heat": 3.3}, {"branch": 2, "at": "q = (0, 1/17, 0)", "equivalent_wavevectors": 2, "frequency_cm-1": 18, "speed_km_per_s": 3.2, "lifetime_ps": 110, "percent_of_heat": 3.2}, {"branch": 3, "at": "q = (1/9, 0, 0)", "equivalent_wavevectors": 2, "frequency_cm-1": 35, "speed_km_per_s": 5.1, "lifetime_ps": 34, "percent_of_heat": 3.2}, {"branch": 2, "at": "q = (1/9, 1/17, 0)", "equivalent_wavevectors": 4, "frequency_cm-1": 27, "speed_km_per_s": 3.0, "lifetime_ps": 59, "percent_of_heat": 3.1}, {"branch": 3, "at": "q = (0, 1/17, 0)", "equivalent_wavevectors": 2, "frequency_cm-1": 34, "speed_km_per_s": 5.8, "lifetime_ps": 29, "percent_of_heat": 2.8}, {"branch": 1, "at": "q = (1/9, 0, −1/9)", "equivalent_wavevectors": 2, "frequency_cm-1": 23, "speed_km_per_s": 2.9, "lifetime_ps": 85, "percent_of_heat": 2.5}, {"branch": 3, "at": "q = (0, 0, 1/9)", "equivalent_wavevectors": 2, "frequency_cm-1": 31, "speed_km_per_s": 4.5, "lifetime_ps": 34, "percent_of_heat": 2.4}, {"branch": 3, "at": "q = (1/9, 1/17, 0)", "equivalent_wavevectors": 4, "frequency_cm-1": 47, "speed_km_per_s": 5.3, "lifetime_ps": 8.7, "percent_of_heat": 1.4}], "heat_capacity_weighted_anharmonic_linewidth_percent_of_frequency": 5.0, "cubic_forces_at_classical_thermal_displacements_percent_of_harmonic": 18, "four_phonon_percent_of_heat_carrying_phonons_scattering": 12, "tunnelling_percent_of_conductivity": 10}, "ground_state": {"method": "r²SCAN", "program": "dft", "energy_above_hull_meV_per_atom": 21, "magnetic_order": "none"}, "notes_on_the_results": {"notes": ["The direction of the lowest principal value lies 9° from the normal to a and b.", "The conductivity would be 13% higher without four-phonon scattering, and unchanged in the relaxation-time approximation.", "Our own correction for the longest sound waves, which phono3py's mesh samples poorly, gives 11% of the conductivity.", "The grains' walls are taken to scatter every phonon. The conductivity in grains includes 0.34 W/(m K) of tunnelling, which was calculated again with the walls' scattering added to the modes' widths. The values by axis within one grain include tunnelling.", "Tunnelling isn't calculated again for the mean values without four-phonon scattering and with one isotope of each element, but is held at 0.34 W/(m K).", "By the fitted force constants, the lowest optical mode at Γ is 82 cm⁻¹, moving the atoms mostly along c, with 55% of its kinetic energy on Cd and 35% on Ce; and the lowest mode of the waves that double the cell, at q = (0, 0, 1/2), is 51 cm⁻¹, moving the atoms mostly along b, with 44% of its kinetic energy on Ce, 41% on Cd and 15% on O. A mode can be low because its atoms are heavy, so these shares needn't show which atom is held most loosely.", "At 300 K its phonons are strongly damped. Heat then also shifts their frequencies, which is left out, and can change the value by a third or more.", "A separate calculation of its harmonic spectrum, by frozen waves, found no imaginary mode at its own wavevectors."]}, "run_times": {"this_property": ["Drawing of randomly displaced supercells: 1 s on 4 vCPUs (Intel Xeon).", "r²SCAN single point, 182 runs: from 10 s (24 atoms, 2×2×2 k-mesh) to 51 s (40 atoms, 12 k-points) on 4 vCPUs (Intel Xeon), summing to 72 min.", "r²SCAN DFPT permittivity and Born charges with their ground state (8 atoms, 128 k-points, 128-point k-mesh for the field's response in a reduced basis, 432-point k-mesh for the sum of the electric susceptibility): 99 s on 16 vCPUs (Intel Xeon).", "phono3py and FourPhonon, phonon Boltzmann transport with three-phonon scattering and randomly sampled four-phonon processes, after a fit of force constants to given forces (8 atoms, 1,377 three-phonon q-points): 5.5 min on 16 vCPUs (AMD EPYC).", "Together these used 6.7 vCPU-hours."]}}